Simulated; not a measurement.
{"formula": "Li2CaZrSe4", "space_group": "P2/m", "property": "effective masses", "method": {"name": "r²SCAN without spin–orbit coupling or phonons, as the bare bands' conductivity masses, averaged over each edge's carriers at 300 K", "program": "The DFT code and BoltzTraP2 26.3.1", "known_error": "In our tests against HSE06 with spin–orbit coupling, r²SCAN's mean masses were 8% off for the electrons of 12 semiconductors and 13% off for the holes of nine, which were mostly too light."}, "notes": ["A carrier's mass is the harmonic mean over directions.", "The distance to the next band is the least at one k-point, among the states within 0.1 eV of the edge."], "structure": {"cell": {"a": 6.8, "b": 3.963, "c": 6.961, "beta": 109.07}, "sites": [["Li", "1a", 0, 0, 0], ["Li", "1f", 0, 0.5, 0.5], ["Ca", "1e", 0.5, 0.5, 0], ["Zr", "1g", 0.5, 0, 0.5], ["Se", "2m", 0.2504, 0, 0.7286], ["Se", "2n", 0.2548, 0.5, 0.2689]], "relaxed_in": "r²SCAN", "starting_structure": "a calculated one from the Alexandria database"}, "values": {"electron_mass_mₑ": 0.55, "electron_masses_by_direction_mₑ": {"along b": 0.26, "along [101]": 0.73, "at 3° from [10−1]": 4.6}, "electron_density_of_states_mass_mₑ": 0.84, "effective_density_of_conduction_states_at_300_K_per_cm3": 1.9e+19, "conduction_bottom_at": "Γ", "distance_to_the_next_conduction_band_eV": 1.29, "hole_mass_mₑ": 0.77, "hole_masses_by_direction_mₑ": {"along b": 0.57, "at 6° from a": 0.7, "at 6° from the normal to the ab plane": 1.4}, "hole_density_of_states_mass_mₑ": 2.0, "effective_density_of_valence_states_at_300_K_per_cm3": 7e+19, "valence_top_at": "Γ", "distance_to_the_next_valence_band_eV": 0.0}, "ground_state": {"method": "r²SCAN", "program": "dft", "energy_above_hull_meV_per_atom": 44, "magnetic_order": "none"}, "notes_on_the_results": {"notes": ["The remaining notes are on the crystal's structure and ground state.", "At its size, the gap in r²SCAN is typically 20 to 40% too narrow, by our tests, and can be under half the real one."]}, "run_times": {"this_property": ["r²SCAN single point with band energies (8 atoms, 120 k-points, bands at 91 k-points): 9 s on 4 vCPUs (AMD EPYC).", "r²SCAN single point with band energies, 4 runs (8 atoms, 120 k-points): from 6 s (bands at 260 k-points) to 29 s (bands at 255 k-points) on 16 vCPUs, summing to 63 s.", "BoltzTraP2, band interpolation and Boltzmann transport (8 atoms, 4 bands, 578 irreducible k-points): 8 s on 4 vCPUs (AMD EPYC).", "Together these used 18 vCPU-minutes."]}}